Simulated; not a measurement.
{"formula": "Nd2MoO6", "space_group": "I4_1/acd", "property": "infrared spectrum", "method": {"name": "r²SCAN, from the harmonic vibrations at Γ and the Born charges", "program": "our DFT code", "known_error": "In our tests of r²SCAN on 200 measured infrared and Raman lines of 41 crystals, half of the frequencies were within 1.6% and nine in ten within 7%, soft ones worst, but no intensity was compared with a measurement; none of those tests used our PAW files with 4f in the core."}, "notes": ["By symmetry, the optical modes are 5A1g + 6B1g + 7B2g + 15Eg, seen in Raman spectra alone; 6A2u + 14Eu, seen in infrared spectra alone; and 6A1u + 6A2g + 5B1u + 6B2u, seen in neither.", "Only a few kinds of bond are examined in naming a mode's motion, so it may also stretch others.", "The lines are at their harmonic, transverse frequencies. Stability away from Γ wasn't calculated. Intensities are areas, averaged over directions and for a mole of the formula as it's written. A relative one has the largest as 100, and is null where symmetry forbids the line. Brackets give the direction of the field that is absorbed. Only the main shares of the kinetic energy are given.", "The remaining notes are on the crystal's structure and ground state.", "Nd is calculated as trivalent, with its 4f electrons held in the core, so their moment and levels are left out. Its PAW file is pslibrary's, regenerated with an added f projector that was set by agreement with VASP.", "The gap in r²SCAN is usually too narrow, but the 4f levels that are left out, above all Pr's and Tb's, can really lie inside a wide gap, and make the real one narrower still."], "values": {"infrared_active_lines": 20, "strongest_line_cm-1": 762, "its_intensity_km_per_mol": 2110, "total_intensity_km_per_mol": 7690, "highest_polar_longitudinal_frequency_cm-1": 917, "lines": [{"frequency_cm-1": 47, "symmetry": "Eu (⊥ c)", "relative_intensity": 0, "raman_active": false, "kinetic_energy": "Nd 80%"}, {"frequency_cm-1": 64, "symmetry": "Eg", "relative_intensity": null, "raman_active": true, "kinetic_energy": "Mo 47%, O 44%", "motion": "shifts MoO₄ groups"}, {"frequency_cm-1": 76, "symmetry": "Eg", "relative_intensity": null, "raman_active": true, "kinetic_energy": "Mo 70%, O 27%", "motion": "shifts MoO₄ groups"}, {"frequency_cm-1": 80, "symmetry": "Eu (⊥ c)", "relative_intensity": 0, "raman_active": false, "kinetic_energy": "Mo 63%, O 26%", "motion": "shifts MoO₄ groups"}, {"frequency_cm-1": 89, "symmetry": "Eu (⊥ c)", "relative_intensity": 9, "raman_active": false, "kinetic_energy": "O 42%, Mo 30%, Nd 27%", "motion": "shifts MoO₄ groups"}, {"frequency_cm-1": 107, "symmetry": "B2u", "relative_intensity": null, "raman_active": false, "kinetic_energy": "Nd 89%"}, {"frequency_cm-1": 112, "symmetry": "Eg", "relative_intensity": null, "raman_active": true, "kinetic_energy": "Nd 68%, O 28%"}, {"frequency_cm-1": 114, "symmetry": "Eu (⊥ c)", "relative_intensity": 0, "raman_active": false, "kinetic_energy": "Nd 69%, O 24%"}, {"frequency_cm-1": 126, "symmetry": "Eg", "relative_intensity": null, "raman_active": true, "kinetic_energy": "Nd 96%"}, {"frequency_cm-1": 129, "symmetry": "B1g", "relative_intensity": null, "raman_active": true, "kinetic_energy": "Mo 50%, O 27%, Nd 23%", "motion": "shifts MoO₄ groups"}, {"frequency_cm-1": 130, "symmetry": "Eg", "relative_intensity": null, "raman_active": true, "kinetic_energy": "Nd 89%"}, {"frequency_cm-1": 137, "symmetry": "A2g", "relative_intensity": null, "raman_active": false, "kinetic_energy": "Nd 99%"}, {"frequency_cm-1": 137, "symmetry": "B1u", "relative_intensity": null, "raman_active": false, "kinetic_energy": "Nd 99%"}, {"frequency_cm-1": 138, "symmetry": "Eu (⊥ c)", "relative_intensity": 0, "raman_active": false, "kinetic_energy": "O 56%, Nd 31%"}, {"frequency_cm-1": 138, "symmetry": "B2g", "relative_intensity": null, "raman_active": true, "kinetic_energy": "Nd 99%"}, {"frequency_cm-1": 138, "symmetry": "A1u", "relative_intensity": null, "raman_active": false, "kinetic_energy": "Nd 99%"}, {"frequency_cm-1": 139, "symmetry": "Eg", "relative_intensity": null, "raman_active": true, "kinetic_energy": "O 58%, Nd 32%"}, {"frequency_cm-1": 140, "symmetry": "B2u", "relative_intensity": null, "raman_active": false, "kinetic_energy": "O 100%", "motion": "turns MoO₄ groups"}, {"frequency_cm-1": 141, "symmetry": "A1g", "relative_intensity": null, "raman_active": true, "kinetic_energy": "O 100%", "motion": "turns MoO₄ groups"}, {"frequency_cm-1": 151, "symmetry": "A2u (∥ c)", "relative_intensity": 13, "raman_active": false, "kinetic_energy": "Mo 37%, Nd 35%, O 28%", "motion": "shifts MoO₄ groups"}, {"frequency_cm-1": 184, "symmetry": "B2g", "relative_intensity": null, "raman_active": true, "kinetic_energy": "Mo 69%, O 31%", "motion": "shifts MoO₄ groups"}, {"frequency_cm-1": 195, "symmetry": "A1u", "relative_intensity": null, "raman_active": false, "kinetic_energy": "Mo 74%, O 26%", "motion": "shifts MoO₄ groups"}, {"frequency_cm-1": 202, "symmetry": "Eu (⊥ c)", "relative_intensity": 0, "raman_active": false, "kinetic_energy": "Nd 98%"}, {"frequency_cm-1": 204, "symmetry": "Eg", "relative_intensity": null, "raman_active": true, "kinetic_energy": "Nd 98%"}, {"frequency_cm-1": 207, "symmetry": "A1g", "relative_intensity": null, "raman_active": true, "kinetic_energy": "Nd 98%"}, {"frequency_cm-1": 225, "symmetry": "B1g", "relative_intensity": null, "raman_active": true, "kinetic_energy": "Nd 74%, Mo 19%"}, {"frequency_cm-1": 235, "symmetry": "Eu (⊥ c)", "relative_intensity": 0, "raman_active": false, "kinetic_energy": "O 98%", "motion": "turns MoO₄ groups"}, {"frequency_cm-1": 236, "symmetry": "Eg", "relative_intensity": null, "raman_active": true, "kinetic_energy": "O 99%", "motion": "turns MoO₄ groups"}, {"frequency_cm-1": 262, "symmetry": "A2u (∥ c)", "relative_intensity": 0, "raman_active": false, "kinetic_energy": "O 100%", "motion": "bends MoO₄ groups"}, {"frequency_cm-1": 264, "symmetry": "B1g", "relative_intensity": null, "raman_active": true, "kinetic_energy": "O 100%", "motion": "bends MoO₄ groups"}, {"frequency_cm-1": 267, "symmetry": "A2g", "relative_intensity": null, "raman_active": false, "kinetic_energy": "O 100%", "motion": "turns MoO₄ groups"}, {"frequency_cm-1": 267, "symmetry": "B1u", "relative_intensity": null, "raman_active": false, "kinetic_energy": "O 100%", "motion": "turns MoO₄ groups"}, {"frequency_cm-1": 292, "symmetry": "A2u (∥ c)", "relative_intensity": 5, "raman_active": false, "kinetic_energy": "O 84%, Mo 16%", "motion": "bends MoO₄ groups"}, {"frequency_cm-1": 301, "symmetry": "B1g", "relative_intensity": null, "raman_active": true, "kinetic_energy": "O 92%", "motion": "bends MoO₄ groups"}, {"frequency_cm-1": 306, "symmetry": "Eu (⊥ c)", "relative_intensity": 46, "raman_active": false, "kinetic_energy": "O 93%", "motion": "stretches Nd–O"}, {"frequency_cm-1": 308, "symmetry": "B2u", "relative_intensity": null, "raman_active": false, "kinetic_energy": "O 100%", "motion": "stretches Nd–O"}, {"frequency_cm-1": 309, "symmetry": "A2g", "relative_intensity": null, "raman_active": false, "kinetic_energy": "O 100%", "motion": "bends MoO₄ groups"}, {"frequency_cm-1": 310, "symmetry": "A2u (∥ c)", "relative_intensity": 0, "raman_active": false, "kinetic_energy": "O 100%", "motion": "stretches Nd–O"}, {"frequency_cm-1": 313, "symmetry": "A1g", "relative_intensity": null, "raman_active": true, "kinetic_energy": "O 99%", "motion": "stretches Nd–O"}, {"frequency_cm-1": 318, "symmetry": "B1g", "relative_intensity": null, "raman_active": true, "kinetic_energy": "O 98%", "motion": "stretches Nd–O"}, {"frequency_cm-1": 325, "symmetry": "B1u", "relative_intensity": null, "raman_active": false, "kinetic_energy": "O 100%", "motion": "bends MoO₄ groups"}, {"frequency_cm-1": 331, "symmetry": "Eg", "relative_intensity": null, "raman_active": true, "kinetic_energy": "O 97%", "motion": "stretches Nd–O"}, {"frequency_cm-1": 335, "symmetry": "Eu (⊥ c)", "relative_intensity": 43, "raman_active": false, "kinetic_energy": "O 87%", "motion": "stretches Nd–O"}, {"frequency_cm-1": 340, "symmetry": "Eg", "relative_intensity": null, "raman_active": true, "kinetic_energy": "O 84%, Mo 16%", "motion": "bends MoO₄ groups"}, {"frequency_cm-1": 346, "symmetry": "Eu (⊥ c)", "relative_intensity": 1, "raman_active": false, "kinetic_energy": "O 89%", "motion": "stretches Nd–O"}, {"frequency_cm-1": 349, "symmetry": "B2g", "relative_intensity": null, "raman_active": true, "kinetic_energy": "O 94%", "motion": "stretches Nd–O"}, {"frequency_cm-1": 360, "symmetry": "Eu (⊥ c)", "relative_intensity": 45, "raman_active": false, "kinetic_energy": "O 94%", "motion": "stretches Nd–O"}, {"frequency_cm-1": 365, "symmetry": "A2g", "relative_intensity": null, "raman_active": false, "kinetic_energy": "O 100%", "motion": "stretches Nd–O"}, {"frequency_cm-1": 382, "symmetry": "B2g", "relative_intensity": null, "raman_active": true, "kinetic_energy": "O 100%", "motion": "bends MoO₄ groups"}, {"frequency_cm-1": 382, "symmetry": "A1u", "relative_intensity": null, "raman_active": false, "kinetic_energy": "O 100%", "motion": "bends MoO₄ groups"}, {"frequency_cm-1": 383, "symmetry": "Eg", "relative_intensity": null, "raman_active": true, "kinetic_energy": "O 98%", "motion": "bends MoO₄ groups"}, {"frequency_cm-1": 392, "symmetry": "Eu (⊥ c)", "relative_intensity": 4, "raman_active": false, "kinetic_energy": "O 97%"}, {"frequency_cm-1": 435, "symmetry": "B2u", "relative_intensity": null, "raman_active": false, "kinetic_energy": "O 99%", "motion": "bends MoO₄ groups"}, {"frequency_cm-1": 435, "symmetry": "A1g", "relative_intensity": null, "raman_active": true, "kinetic_energy": "O 99%", "motion": "bends MoO₄ groups"}, {"frequency_cm-1": 443, "symmetry": "A1u", "relative_intensity": null, "raman_active": false, "kinetic_energy": "O 93%", "motion": "bends MoO₄ groups"}, {"frequency_cm-1": 444, "symmetry": "B2g", "relative_intensity": null, "raman_active": true, "kinetic_energy": "O 94%", "motion": "bends MoO₄ groups"}, {"frequency_cm-1": 469, "symmetry": "A2u (∥ c)", "relative_intensity": 50, "raman_active": false, "kinetic_energy": "O 93%", "motion": "stretches Nd–O"}, {"frequency_cm-1": 489, "symmetry": "Eg", "relative_intensity": null, "raman_active": true, "kinetic_energy": "O 99%", "motion": "stretches Nd–O"}, {"frequency_cm-1": 491, "symmetry": "Eg", "relative_intensity": null, "raman_active": true, "kinetic_energy": "O 99%", "motion": "stretches Nd–O"}, {"frequency_cm-1": 556, "symmetry": "B2u", "relative_intensity": null, "raman_active": false, "kinetic_energy": "O 91%", "motion": "stretches Nd–O"}, {"frequency_cm-1": 572, "symmetry": "B1u", "relative_intensity": null, "raman_active": false, "kinetic_energy": "O 99%", "motion": "stretches Nd–O"}, {"frequency_cm-1": 572, "symmetry": "A1u", "relative_intensity": null, "raman_active": false, "kinetic_energy": "O 99%", "motion": "stretches Nd–O"}, {"frequency_cm-1": 574, "symmetry": "B2g", "relative_intensity": null, "raman_active": true, "kinetic_energy": "O 99%", "motion": "stretches Nd–O"}, {"frequency_cm-1": 574, "symmetry": "A2g", "relative_intensity": null, "raman_active": false, "kinetic_energy": "O 99%", "motion": "stretches Nd–O"}, {"frequency_cm-1": 755, "symmetry": "A1u", "relative_intensity": null, "raman_active": false, "kinetic_energy": "O 81%, Mo 19%", "motion": "stretches Mo–O antisymmetrically"}, {"frequency_cm-1": 755, "symmetry": "B2g", "relative_intensity": null, "raman_active": true, "kinetic_energy": "O 81%, Mo 19%", "motion": "stretches Mo–O antisymmetrically"}, {"frequency_cm-1": 762, "symmetry": "Eu (⊥ c)", "relative_intensity": 100, "raman_active": false, "kinetic_energy": "O 84%, Mo 16%", "motion": "stretches Mo–O antisymmetrically"}, {"frequency_cm-1": 762, "symmetry": "Eg", "relative_intensity": null, "raman_active": true, "kinetic_energy": "O 84%, Mo 16%", "motion": "stretches Mo–O antisymmetrically"}, {"frequency_cm-1": 802, "symmetry": "Eu (⊥ c)", "relative_intensity": 0, "raman_active": false, "kinetic_energy": "O 76%, Mo 24%", "motion": "stretches Mo–O antisymmetrically"}, {"frequency_cm-1": 802, "symmetry": "Eg", "relative_intensity": null, "raman_active": true, "kinetic_energy": "O 76%, Mo 24%", "motion": "stretches Mo–O antisymmetrically"}, {"frequency_cm-1": 851, "symmetry": "A2u (∥ c)", "relative_intensity": 48, "raman_active": false, "kinetic_energy": "O 76%, Mo 24%", "motion": "stretches Mo–O antisymmetrically"}, {"frequency_cm-1": 865, "symmetry": "A1g", "relative_intensity": null, "raman_active": true, "kinetic_energy": "O 100%", "motion": "stretches Mo–O symmetrically"}, {"frequency_cm-1": 866, "symmetry": "B2u", "relative_intensity": null, "raman_active": false, "kinetic_energy": "O 100%", "motion": "stretches Mo–O symmetrically"}, {"frequency_cm-1": 885, "symmetry": "B1u", "relative_intensity": null, "raman_active": false, "kinetic_energy": "O 100%", "motion": "stretches Mo–O symmetrically"}, {"frequency_cm-1": 885, "symmetry": "A2g", "relative_intensity": null, "raman_active": false, "kinetic_energy": "O 100%", "motion": "stretches Mo–O symmetrically"}, {"frequency_cm-1": 917, "symmetry": "B1g", "relative_intensity": null, "raman_active": true, "kinetic_energy": "O 77%, Mo 23%", "motion": "stretches Mo–O antisymmetrically"}]}, "structure": {"origin_choice": 2, "cell": {"a": 5.693, "c": 31.704}, "sites": [["Nd", "16d", 0, 0.25, 0.0381], ["Mo", "8a", 0, 0.25, 0.375], ["O", "16e", 0.2439, 0, 0.25], ["O", "32g", 0.1688, 0.0783, 0.8391]], "relaxed_in": "r²SCAN", "starting_structure": "a calculated one from the Materials Project"}, "ground_state": {"method": "r²SCAN", "program": "our DFT code", "energy_above_hull_meV_per_atom": 0, "magnetic_order_without_4f_moments": "none"}, "notes_on_the_results": {"notes": ["The Born charges, as means over directions and each element's atoms, are 4.16 for Nd, 4.82 for Mo and −2.19 for O. A line's dipole needn't follow from the mean Born charges, since their principal values run from −3.51 to −1.06 for O."]}, "run_times": {"this_property": ["Our DFT code, r²SCAN DFPT Γ-point phonons, permittivity and Born charges with their ground state (36 atoms, 25 k-points): 41 min on 16 vCPUs (Intel Xeon)."]}}